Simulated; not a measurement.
{"formula": "Ba2Au3InGa4", "space_group": "P-4m2", "property": "Bader charges", "method": {"name": "r²SCAN, with Bader's analysis of the density", "program": "our DFT code", "known_error": "In our tests on over 100 crystals, our DFT code's and VASP's mean charges of an element differed by 0.01 e in the median, and by about 0.3 e at most, in perchlorates, where our DFT code's match a calculation with all the electrons."}, "notes": ["Sites are numbered by element in the order of the structure's list, and are given only where an element's atoms differ by 0.05 e or more.", "A Bader charge is not an oxidation state: in a salt it's usually smaller, and in an alloy it also counts how the atoms share the space.", "Our own script averages the atoms' charges, and gives any maximum of the density on a bond between two like atoms of a non-metal or metalloid to those atoms.", "Electrons between the atoms, as in an electride, count as an atom's unless the density has a maximum there.", "The values leave out spin–orbit coupling."], "values": {"mean_charges_e": {"Ba": 1.29, "Au": -1.08, "In": 0.05, "Ga": 0.15}, "charges_of_unlike_sites_e": {"Au1": -0.94, "Au2": -1.15, "Ga1": 0.34, "Ga2": 0.33, "Ga3": -0.03}, "mean_basin_volumes_Å3": {"Ba": 25.8, "Au": 27.8, "In": 23.8, "Ga": 18.7}}, "structure": {"cell": {"a": 4.596, "c": 11.066}, "sites": [["Ba", "2g", 0, 0.5, 0.2566], ["Au", "1a", 0, 0, 0], ["Au", "2g", 0, 0.5, 0.62], ["In", "1b", 0.5, 0.5, 0], ["Ga", "1c", 0.5, 0.5, 0.5], ["Ga", "1d", 0, 0, 0.5], ["Ga", "2g", 0, 0.5, 0.8595]], "relaxed_in": "r²SCAN", "starting_structure": "a calculated one from the Alexandria database"}, "ground_state": {"method": "r²SCAN", "program": "our DFT code", "energy_above_hull_meV_per_atom": 16, "magnetic_order": "none"}, "run_times": {"this_property": ["Our DFT code, r²SCAN single point with Bader charges (10 atoms, 384 k-points): 44 s on 4 vCPUs (AMD EPYC)."]}}